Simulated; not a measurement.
{"formula": "SrAg3Mn4O12", "space_group": "Im-3", "property": "electric field gradients and quadrupole couplings", "method": {"name": "r²SCAN+U (U = 1.7 eV on Mn)", "program": "dft", "known_error": "In our tests on 74 crystals, none a known magnet or with a U, 83 quadrupole couplings lay typically 10% from the measured ones, but small ones can be far off, and in four salts with nearly degenerate d orbitals Fe's Mössbauer splittings were mostly 1.6 to 3 times too large."}, "notes": ["The gradients are for atoms at rest. Vzz is the tensor's principal value of largest size. A coupling is the size of eQVzz/h, for the isotope's tabulated quadrupole moment Q (Stone, IAEA, INDC(NDS)-0833, 2021).", "The gradients are those of the magnetic state, whose order, uneven filling of the orbitals or slight distortion can give a site a gradient or an asymmetry that the structure's symmetry forbids. Where it makes a site's atoms differ, the largest is given. An NQR line leaves out the hyperfine field of that order, which would split it.", "The remaining notes are on the crystal's structure and ground state.", "r²SCAN+U can choose the wrong magnetic order, or give one to a crystal that really has none."], "caution": "Some of these results are doubtful; see the notes after them.", "values": {"sites": {"Ag": {"Vzz_1e21_V_per_m2": -7.53, "asymmetry": 0.4}, "Sr": {"Vzz_1e21_V_per_m2": 0.0}, "Mn": {"Vzz_1e21_V_per_m2": -0.7, "asymmetry": 0.0, "Vzz_axis": "along ⟨111⟩", "isotope": "55Mn", "quadrupole_coupling_size_MHz": 5.57, "highest_NQR_line_MHz": 1.67}, "O": {"Vzz_1e21_V_per_m2": -12.1, "asymmetry": 0.15, "isotope": "17O", "quadrupole_coupling_size_MHz": 7.46, "highest_NQR_line_MHz": 2.23}}}, "structure": {"cell": {"a": 7.521}, "sites": [["Ag", "6b", 0, 0.5, 0.5], ["Sr", "2a", 0, 0, 0], ["Mn", "8c", 0.25, 0.25, 0.25], ["O", "24g", 0, 0.1845, 0.3005]], "relaxed_in": "r²SCAN+U (U = 1.7 eV on Mn)", "starting_structure": "a calculated one from the Open Quantum Materials Database"}, "ground_state": {"method": "r²SCAN+U", "program": "dft", "energy_above_hull_meV_per_atom": 39, "magnetic_order": "ferromagnetic", "kind_of_order_is_decided_in_this_method": false}, "notes_on_the_results": {"notes": ["Among the atoms of Mn, Vzz lies along 4 different directions.", "By Löwdin's projections, Mn's d orbitals hold 4.99 electrons, and dxy + dx²−y² − (dxz + dyz)/2 − dz² is −0.02, with z along the axis of Vzz. These counts move charge from anions to cations, so they compare only between sites with like neighbours, and to about 0.03 electron. A positive imbalance makes Vzz more positive, but uneven p orbitals, which aren't counted, often outweigh it.", "At Ag and O, a coarser mesh of k-points may change the gradient by up to a quarter, or by 0.04 × 10²¹ V/m² where it is small.", "The remaining notes are on the crystal's structure and ground state.", "The magnetic order is undecided, since the lowest states are too close to rank with confidence.", "The electrons with a U may settle in several states, and this is the lowest that a search found in this cell.", "The crystal comes out as a metal with its U, which suits insulators: a U favours moments, and an order of charges or orbitals that would open a gap can be missed."]}, "run_times": {"this_property": ["r²SCAN+U single point with electric field gradients, 2 runs (20 atoms, spin-polarised): 20 s (8×8×8 k-mesh) and 37 s (864 k-points) on 16 vCPUs (AMD EPYC).", "r²SCAN+U single point (20 atoms, 8×8×8 k-mesh, spin-polarised): 25 s on 16 vCPUs (AMD EPYC).", "Together these used 22 vCPU-minutes."]}}